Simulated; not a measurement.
{"material": "amorphous Sr₀.₇Al₀.₃O₁.₁₅ on GaN", "family": "amorphous insulators on GaN and silicon carbide", "design": {"channel": "GaN", "host": "Sr", "guest": "Al", "share": 0.3, "nitrogen": 0}, "what": "one cell of amorphous Sr₀.₇Al₀.₃O₁.₁₅", "formula": "Al16Sr37O61", "method": "Quenched from the melt with the learned potential PET-MAD, which also gave the vibrations, and relaxed with its cell in r²SCAN (our DFT code). The gap with vibrations is from one snapshot, so its difference from the gap at rest is noisy. A gap is at Γ. It passes over one filled level for every 20 anions, and up to as many empty ones that are spread over fewer than ten atoms. Our DFT code is version 0.2.0, and VASP is version 6.6.1, in our patched build r10. PET-MAD gives forces in two ways, as the gradient of its energy and by a quicker direct prediction, which needn't agree with it. This cell was quenched with the gradient, and the glasses in the method's own check against measurements with the direct forces. The optical permittivity is from r²SCAN in VASP.", "check_against_measurements": {"summary": "Barriers for holes were compared with 18 photoemission values from three groups, mostly of simple oxides on GaN. A change of insulator within one group's values was 0.63 eV off, against 1.03 eV for predicting no change, but among the metal oxides alone it was hardly better than predicting no change. Barriers for electrons failed the same check (1.6 eV off, no better than no change), and oxynitrides, the interface's own dipole and the other properties are unchecked.", "properties": {"barrier for holes": {"bar": "missed, with an error in a change of 0.63 eV, where 0.5 was allowed and predicting no change gives 1.03", "least_change_taken_as_resolved": "0.65 eV"}}, "failed": {"barrier for electrons": "an error in a change of 1.63 eV, against a bar of 0.50 and 1.60 for predicting no change"}}, "known_limit": "Against 12 measured cases on GaN and SiC, ten of this method's conduction edges were within about 0.8 eV, as often high as low. MgO's was about 3 eV too low, and that of an oxide of Al and Ti 1.5 eV too high. So a change in the barrier for electrons between insulators was no better than predicting none.", "caveats": ["By our own rule, a cell is partly crystallised if its cations' strongest Bragg peak is over half a perfect crystal's. Glassy ones have 0.15 to 0.4 of it, and some lie between.", "The hybrid's gaps of these glasses can miss those of real films by about 2 eV either way. Silica's is 9.9 eV against a measured 8.9 (Afanas'ev and Stesmans, 2000), and MgO's barriers on GaN are 2.3 eV for holes and 0.1 for electrons, against a measured 1.2 and 2.8 (Supardan and colleagues, 2019)."], "quench_ps": 13.8, "partly_crystallised": false, "density_g_cm3": 3.979, "optical_permittivity_zz": 3.015, "gap_ev": {"r2scan": 3.063, "hse06": 4.039, "dielectric_dependent_pbe0": 5.45, "dielectric_dependent_pbe0_with_vibrations": 5.377}, "cations": {"Al": {"anions_around": 4.0, "median_bond_angstrom": 1.762}, "Sr": {"anions_around": 5.649, "median_bond_angstrom": 2.546}}, "largest_force_left_ev_angstrom": 0.057, "structure_from_learned_potential": {"lattice_angstrom": [[12.531, 0.0, 0.0], [0.0, 12.531, 0.0], [0.0, 0.0, 12.531]], "sites_fractional": [["O", 0.0314, 0.7709, 0.6331], ["Al", 0.3292, 0.8216, 0.6396], ["O", 0.8082, 0.3335, 0.0697], ["O", 0.394, 0.1204, 0.0989], ["Sr", 0.6565, 0.3203, 0.9197], ["O", 0.5207, 0.9607, 0.856], ["Sr", 0.5759, 0.7434, 0.2312], ["Sr", 0.3779, 0.5794, 0.168], ["Sr", 0.4441, 0.2831, 0.4666], ["Sr", 0.3009, 0.3061, 0.1792], ["O", 0.8123, 0.3576, 0.8019], ["Sr", 0.7039, 0.0249, 0.8652], ["O", 0.0373, 0.3567, 0.9577], ["Sr", 0.0121, 0.6545, 0.3512], ["O", 0.457, 0.887, 0.6375], ["Sr", 0.7392, 0.184, 0.1678], ["Al", 0.9189, 0.6904, 0.6245], ["Sr", 0.4591, 0.5461, 0.7062], ["O", 0.6227, 0.5957, 0.6172], ["Sr", 0.9797, 0.3825, 0.4044], ["O", 0.1801, 0.6358, 0.419], ["O", 0.0724, 0.956, 0.9622], ["Sr", 0.2196, 0.0491, 0.0379], ["O", 0.5064, 0.6829, 0.0535], ["O", 0.206, 0.9028, 0.2035], ["Sr", 0.0464, 0.9841, 0.2652], ["O", 0.807, 0.7616, 0.5841], ["O", 0.8252, 0.2705, 0.3265], ["Sr", 0.535, 0.7408, 0.5221], ["O", 0.6331, 0.1793, 0.7848], ["Sr", 0.7395, 0.5653, 0.4746], ["Sr", 0.3422, 0.5384, 0.4297], ["O", 0.9291, 0.8479, 0.1665], ["O", 0.9392, 0.5858, 0.5318], ["O", 0.4237, 0.8639, 0.2084], ["O", 0.9105, 0.8152, 0.9014], ["O", 0.4513, 0.6756, 0.3581], ["Al", 0.5285, 0.8622, 0.7583], ["Sr", 0.1629, 0.6244, 0.6148], ["O", 0.3538, 0.6895, 0.5939], ["Sr", 0.3582, 0.7347, 0.9141], ["Sr", 0.6987, 0.676, 0.7727], ["Sr", 0.0023, 0.3396, 0.1446], ["O", 0.163, 0.1416, 0.1967], ["Al", 0.0713, 0.8737, 0.5451], ["Al", 0.8256, 0.9455, 0.144], ["Sr", 0.8747, 0.1119, 0.4324], ["O", 0.6674, 0.8752, 0.7182], ["O", 0.4576, 0.2772, 0.9541], ["Sr", 0.243, 0.0688, 0.5308], ["O", 0.9615, 0.6259, 0.9929], ["Al", 0.5021, 0.1979, 0.064], ["O", 0.1121, 0.6971, 0.8559], ["O", 0.8391, 0.0262, 0.2591], ["Sr", 0.7701, 0.4843, 0.2074], ["Al", 0.7221, 0.3137, 0.413], ["O", 0.0516, 0.9924, 0.6218], ["O", 0.0609, 0.1402, 0.4026], ["O", 0.4142, 0.4145, 0.2923], ["Al", 0.1565, 0.2047, 0.3248], ["Al", 0.4033, 0.4082, 0.9377], ["O", 0.1142, 0.4548, 0.6983], ["Al", 0.7431, 0.8867, 0.6003], ["Sr", 0.941, 0.2252, 0.8615], ["O", 0.6419, 0.4061, 0.3413], ["O", 0.8487, 0.0132, 0.021], ["O", 0.6646, 0.8929, 0.4832], ["O", 0.3169, 0.4435, 0.0423], ["Sr", 0.2965, 0.7997, 0.3815], ["O", 0.9027, 0.6312, 0.7567], ["Sr", 0.8123, 0.8404, 0.3632], ["O", 0.3315, 0.4269, 0.8198], ["Sr", 0.2616, 0.3336, 0.6738], ["Al", 0.9727, 0.6901, 0.8681], ["O", 0.9497, 0.4934, 0.2605], ["Sr", 0.5307, 0.0299, 0.5273], ["Sr", 0.3498, 0.0409, 0.2685], ["O", 0.3815, 0.4255, 0.5714], ["O", 0.6144, 0.126, 0.0226], ["Sr", 0.8097, 0.7215, 0.0757], ["O", 0.011, 0.8632, 0.4196], ["Al", 0.9377, 0.9515, 0.9302], ["Al", 0.5421, 0.3983, 0.2396], ["O", 0.5211, 0.486, 0.9197], ["Al", 0.3093, 0.8359, 0.1337], ["O", 0.645, 0.2121, 0.4738], ["Al", 0.9348, 0.0523, 0.6729], ["O", 0.5473, 0.2737, 0.1743], ["O", 0.2874, 0.1946, 0.3781], ["O", 0.2923, 0.8376, 0.7698], ["O", 0.3781, 0.1682, 0.6254], ["Sr", 0.7402, 0.2477, 0.6511], ["O", 0.3283, 0.8974, 0.0104], ["O", 0.7561, 0.6698, 0.2968], ["Sr", 0.158, 0.4897, 0.896], ["O", 0.8238, 0.0026, 0.6002], ["O", 0.2149, 0.8654, 0.5584], ["O", 0.7024, 0.8781, 0.1379], ["O", 0.7131, 0.5842, 0.9817], ["Sr", 0.0855, 0.7762, 0.0586], ["O", 0.9304, 0.192, 0.6623], ["O", 0.3809, 0.9731, 0.4363], ["Al", 0.5792, 0.5683, 0.0192], ["O", 0.5738, 0.5004, 0.1471], ["O", 0.1314, 0.3374, 0.2908], ["Sr", 0.8685, 0.4689, 0.9458], ["O", 0.7986, 0.3823, 0.5122], ["Sr", 0.4544, 0.1354, 0.8013], ["O", 0.9162, 0.0268, 0.8117], ["Sr", 0.118, 0.8795, 0.7836], ["O", 0.2595, 0.7085, 0.1047], ["Sr", 0.5182, 0.943, 0.0495], ["Sr", 0.9304, 0.4368, 0.6679], ["O", 0.5145, 0.7286, 0.7958]]}, "structure_after_r2scan": {"lattice_angstrom": [[12.491, -0.021, -0.562], [-0.021, 12.618, -0.186], [-0.562, -0.186, 12.34]], "sites_fractional": [["O", 0.0328, 0.7662, 0.6402], ["Al", 0.3257, 0.7861, 0.6327], ["O", 0.8107, 0.3018, 0.0766], ["O", 0.3626, 0.1536, 0.0801], ["Sr", 0.6776, 0.3452, 0.9266], ["O", 0.5108, 0.0037, 0.833], ["Sr", 0.5822, 0.7769, 0.2532], ["Sr", 0.3958, 0.5832, 0.1701], ["Sr", 0.4439, 0.2875, 0.461], ["Sr", 0.2622, 0.3222, 0.1386], ["O", 0.8413, 0.3654, 0.8225], ["Sr", 0.7005, 0.0536, 0.8736], ["O", 0.0722, 0.3498, 0.9928], ["Sr", 0.973, 0.6728, 0.3327], ["O", 0.4392, 0.8684, 0.6479], ["Sr", 0.7312, 0.162, 0.1788], ["Al", 0.9127, 0.6954, 0.6217], ["Sr", 0.4456, 0.5442, 0.6876], ["O", 0.6064, 0.615, 0.6219], ["Sr", 0.0224, 0.442, 0.4051], ["O", 0.136, 0.5962, 0.4109], ["O", 0.0646, 0.9357, 0.9554], ["Sr", 0.201, 0.0497, 0.0417], ["O", 0.5451, 0.6776, 0.0779], ["O", 0.2247, 0.9284, 0.1917], ["Sr", 0.0598, 0.9831, 0.2735], ["O", 0.7979, 0.771, 0.5907], ["O", 0.8087, 0.2729, 0.3365], ["Sr", 0.5266, 0.7524, 0.5124], ["O", 0.6378, 0.2072, 0.7906], ["Sr", 0.7201, 0.5673, 0.4751], ["Sr", 0.3172, 0.5338, 0.4052], ["O", 0.9349, 0.8352, 0.1793], ["O", 0.9226, 0.5929, 0.5232], ["O", 0.442, 0.8864, 0.1744], ["O", 0.8866, 0.8191, 0.859], ["O", 0.4485, 0.6781, 0.3408], ["Al", 0.5315, 0.8889, 0.7607], ["Sr", 0.1547, 0.6172, 0.6069], ["O", 0.3485, 0.681, 0.5432], ["Sr", 0.3999, 0.7052, 0.9204], ["Sr", 0.7094, 0.7109, 0.7678], ["Sr", 0.9938, 0.2966, 0.165], ["O", 0.1322, 0.1551, 0.1892], ["Al", 0.0716, 0.8729, 0.5633], ["Al", 0.8396, 0.9385, 0.1449], ["Sr", 0.9083, 0.138, 0.4467], ["O", 0.6567, 0.9091, 0.6999], ["O", 0.4813, 0.3003, 0.9689], ["Sr", 0.2572, 0.0507, 0.5195], ["O", 0.9283, 0.6514, 0.9935], ["Al", 0.4928, 0.2011, 0.0681], ["O", 0.0954, 0.6845, 0.8772], ["O", 0.8643, 0.0302, 0.2588], ["Sr", 0.7606, 0.4433, 0.2128], ["Al", 0.7094, 0.3114, 0.4238], ["O", 0.0587, 0.9862, 0.6495], ["O", 0.0925, 0.1323, 0.4117], ["O", 0.3967, 0.4103, 0.2734], ["Al", 0.1705, 0.2041, 0.3263], ["Al", 0.4097, 0.4152, 0.9298], ["O", 0.1087, 0.4485, 0.6818], ["Al", 0.74, 0.8979, 0.5919], ["Sr", 0.9644, 0.2331, 0.8627], ["O", 0.6232, 0.4055, 0.3552], ["O", 0.85, 0.9936, 0.0172], ["O", 0.655, 0.8971, 0.4689], ["O", 0.3183, 0.4667, 0.0172], ["Sr", 0.2931, 0.7937, 0.3628], ["O", 0.8936, 0.6294, 0.746], ["Sr", 0.8162, 0.8686, 0.3713], ["O", 0.3375, 0.3917, 0.8035], ["Sr", 0.2465, 0.3241, 0.6419], ["Al", 0.9546, 0.6953, 0.8656], ["O", 0.9429, 0.4901, 0.2293], ["Sr", 0.5308, 0.034, 0.5444], ["Sr", 0.3935, 0.0528, 0.2621], ["O", 0.3607, 0.4287, 0.5536], ["O", 0.593, 0.112, 0.0336], ["Sr", 0.7852, 0.7069, 0.1021], ["O", 0.0157, 0.868, 0.4282], ["Al", 0.9288, 0.9443, 0.9134], ["Al", 0.5265, 0.3821, 0.2417], ["O", 0.5088, 0.5149, 0.911], ["Al", 0.3137, 0.8462, 0.1216], ["O", 0.6353, 0.2097, 0.4812], ["Al", 0.9388, 0.0493, 0.6782], ["O", 0.5446, 0.2492, 0.1998], ["O", 0.3041, 0.1789, 0.3688], ["O", 0.2973, 0.7176, 0.7483], ["O", 0.3843, 0.1698, 0.612], ["Sr", 0.7484, 0.2451, 0.6583], ["O", 0.304, 0.868, 0.9805], ["O", 0.7649, 0.6819, 0.307], ["Sr", 0.1658, 0.4843, 0.8802], ["O", 0.8336, 0.0008, 0.5816], ["O", 0.2144, 0.8577, 0.574], ["O", 0.71, 0.8853, 0.1506], ["O", 0.7228, 0.533, 0.023], ["Sr", 0.0848, 0.7674, 0.0663], ["O", 0.9399, 0.1875, 0.6576], ["O", 0.3906, 0.9536, 0.4251], ["Al", 0.5871, 0.5526, 0.0348], ["O", 0.5617, 0.4677, 0.1412], ["O", 0.1421, 0.3388, 0.3117], ["Sr", 0.9058, 0.469, 0.9993], ["O", 0.7796, 0.3866, 0.5311], ["Sr", 0.4536, 0.1798, 0.8004], ["O", 0.9019, 0.0432, 0.8139], ["Sr", 0.1597, 0.8466, 0.8102], ["O", 0.266, 0.7201, 0.1494], ["Sr", 0.5346, 0.926, 0.0194], ["Sr", 0.9171, 0.4482, 0.6708], ["O", 0.5534, 0.7869, 0.852]]}, "run_times": ["r²SCAN and HSE06 on the channel's crystal in our DFT code (4 atoms): 11 s on 16 vCPUs (Intel Xeon).", "melt and quench of the insulator on the channel with PET-MAD, 10 runs (291 atoms): 1,224 to 3,970 s each on 16 vCPUs (AMD EPYC).", "r²SCAN relaxation of the stack in our DFT code, 10 runs (381 atoms): 335 to 844 s each on 16 vCPUs (AMD EPYC, Intel Xeon).", "melt, quench and vibrations of the glass with PET-MAD, on its energy's gradient, 6 runs (114 atoms): 4,224 to 4,443 s each on 4 vCPUs (AMD EPYC).", "r²SCAN relaxation of the glass in our DFT code, 6 runs (114 atoms): 127 to 540 s each on 16 vCPUs (AMD EPYC, Intel Xeon).", "levels of the glass in our DFT code, once with HSE06 and twice with dielectric-dependent PBE0, 6 runs (114 atoms): 255 to 593 s each on 16 vCPUs (AMD EPYC, Intel Xeon)."]}